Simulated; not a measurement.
{"formula": "CaCo2(P2O7)2", "space_group": "P1", "property": "altermagnetism and spin splitting", "method": {"name": "r²SCAN+U (U = 2.3 eV on Co)", "program": "dft", "known_error": "Its classing of a given order agreed with a second analysis for all 137 antiferromagnets in our tests, so it is as sure as the calculated order and structure."}, "notes": ["These values belong to the calculated collinear order, which may well not be the real one, and another order would have others.", "The remaining notes are on the crystal's structure and ground state.", "In our tests on oxides, the gap in r²SCAN with a U missed measured ones by 0.5 eV on average, and was about as often too wide as too narrow.", "r²SCAN+U can choose the wrong magnetic order, or give one to a crystal that really has none."], "structure": {"cell": {"a": 6.343, "b": 6.25, "c": 6.965, "alpha": 65.37, "beta": 86.14, "gamma": 81.7}, "sites": [["Ca", "1a", -0.0024, 0.0051, -0.005], ["Co", "1a", 0.1528, 0.2802, 0.3055], ["Co", "1a", 0.4518, 0.4329, 0.876], ["P", "1a", 0.2063, 0.6966, 0.4379], ["P", "1a", 0.4184, 0.0103, 0.7303], ["P", "1a", 0.6737, 0.1429, 0.3217], ["P", "1a", 0.9377, 0.563, 0.837], ["O", "1a", 0.0106, 0.6703, 0.597], ["O", "1a", 0.1343, 0.3934, 0.9643], ["O", "1a", 0.1513, 0.597, 0.2827], ["O", "1a", 0.2066, 0.1391, 0.6197], ["O", "1a", 0.201, 0.9625, 0.3012], ["O", "1a", 0.3975, 0.7501, 0.8667], ["O", "1a", 0.406, 0.5758, 0.5629], ["O", "1a", 0.4729, 0.3049, 0.2033], ["O", "1a", 0.4756, 0.1245, 0.8719], ["O", "1a", 0.5978, 0.02, 0.5626], ["O", "1a", 0.7491, 0.9543, 0.2473], ["O", "1a", 0.773, 0.4013, 0.8526], ["O", "1a", 0.8493, 0.2846, 0.3255], ["O", "1a", 0.866, 0.7602, 0.8999]], "relaxed_in": "r²SCAN+U (U = 2.3 eV on Co)", "starting_structure": "a calculated one from the Alexandria database"}, "values": {"is_altermagnet": false, "largest_spin_moment_within_a_sphere_μB": 3.07}, "ground_state": {"method": "r²SCAN+U", "program": "dft", "energy_above_hull_meV_per_atom": 49, "magnetic_order": "antiferromagnetic", "kind_of_order_is_decided_in_this_method": false}, "notes_on_the_results": {"notes": ["In the calculated order, spins are parallel out to 5.00 Å, and opposed in all of the Co1–Co2 pairs at 5.27 Å and in all at 5.29 Å. An element's sites are numbered as they come in the structure. The real crystal's pattern can be another.", "It isn't an altermagnet, since a translation takes one spin's atoms to the other's, which makes the two spins' bands the same at every k-point. None of the orders that were searched is one."]}}